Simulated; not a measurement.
{"formula": "NaCuTiS3", "space_group": "Pnma", "property": "point defect", "of": {"defect": "Ho on Na's site"}, "method": {"name": "HSE06 supercell at one k-point, with the atoms held where r²SCAN left them after a search in PBEsol, and corrected for its size, with the 4f electrons of Ho held in the core, as many as Ho³⁺ has", "program": "VASP 6.6.1, with our DFT code for the band gap and the permittivities, our DFT code for the step to the valence-band top, and pydefect 0.10.1 for the correction", "known_error": "This sort of defect wasn't checked systematically, but donors' levels deeper than 0.1 eV were 0.3 eV from measured ones on average, and anion vacancies' 0.5 eV; any level at which the 4f shell of Ho gains or loses an electron is missing, and so is any charge that needs one. Any check of this hybrid's levels against measurement, here or in the notes, used r²SCAN's step from the supercell's highest filled level to the valence-band top. None was repeated with the hybrid's own step, which is used here. That step is calculated in our DFT code, and is taken to be the same in VASP."}, "notes": ["Only the nearest neighbours are listed, so longer bonds may be left out.", "The remaining notes are on the crystal's structure and ground state.", "r²SCAN puts Cu's and Ag's filled d levels too high, so such a compound's gap is typically 0.6 to 1.1 eV too narrow, and can close."], "caution": "Some of these results are doubtful; see the notes after them.", "values": {"host_band_gap_eV": 0.96, "stable_charges": [2, 1, 0], "further_charges_may_be_stable": true, "transition_levels": [{"charges": "+2/+1", "above_valence_band_eV": null, "below_conduction_band_eV": null}, {"charges": "+1/0", "above_valence_band_eV": null, "below_conduction_band_eV": null}]}, "structure": {"cell": {"a": 12.886, "b": 3.572, "c": 9.587}, "sites": [["Na", "4c", 0.234, 0.25, 0.0421], ["Cu", "4c", 0.4885, 0.25, 0.5947], ["Ti", "4c", 0.0116, 0.25, 0.3258], ["S", "4c", 0.0948, 0.25, 0.5653], ["S", "4c", 0.3665, 0.25, 0.761], ["S", "4c", 0.401, 0.25, 0.3728]], "relaxed_in": "r²SCAN", "starting_structure": "a calculated one from the Materials Project"}, "ground_state": {"method": "r²SCAN", "program": "our DFT code", "energy_above_hull_meV_per_atom": 0, "magnetic_order": "none"}, "notes_on_the_results": {"notes": ["Charges from +2 to 0 were calculated, in a supercell of 72 atoms whose images lie 9.6 Å apart. There, at one mean-value k-point, away from Γ, VASP relaxed ten defect structures with PBEsol, and then, with r²SCAN, the best at each charge that the defect held. A relaxation stops, often at its first step in the second functional, once it is predicted to gain under 4 meV more in the first or 8 meV in the second, and that gain is counted. One that runs out of steps may have up to 50 meV left. The size correction (after Kumagai and Oba) uses a static permittivity of 10 to 74 by axis, from our DFT code's perturbation theory with r²SCAN. That functional gives this crystal a direct gap of only 0.29 eV, so the permittivity is a rough one, from a coarse k-mesh that avoids the points of high symmetry.", "VASP then ran HSE06 on two of the defect's structures and on the perfect cell, with the atoms held. Those are the states that were stable in r²SCAN or might become so, and the hybrid hasn't tested any other charge. The valence-band top is the perfect cell's highest level, moved by HSE06's own step from its k-point to the true top, and the gap of 1.0 eV is HSE06's by our DFT code. The step from the perfect cell's highest filled level to the valence-band top is 0.25 eV, by two HSE06 runs in our DFT code on r²SCAN's structures: the perfect supercell at its one k-point, and the crystal's own cell on a k-mesh. Having only one k-point shifts that level, usually downwards through the exact exchange, and counting the step from it cancels that error.", "A carrier that is widely spread in r²SCAN isn't shown to be localised in the hybrid. In so small a cell its exchange with itself and the size correction then make its level too deep, so that isn't settled.", "As the Fermi level rises through the gap, the defect's charge goes from +2 to +1, then 0. (+2/+1) isn't settled, and came out 0.81 eV above the valence-band top and 0.15 eV below the conduction-band bottom. (+1/0) isn't settled: at a charge of 0, a further electron may well be held like the one before it, but this method can't show by how much. It isn't known whether the defect can turn negative.", "Counting from the valence-band top, the study from r²SCAN's energies, in the same gap, has (+2/+1) not settled; (+1/0) not settled. Not all of that study's levels are settled.", "At a charge of +2, it has 7 S at 2.77 to 3.12 Å and 3 Cu at 3.35 Å, where Na had 7 S at 2.85 to 3.19 Å and 3 Cu at 3.42 Å. At a charge of +1, with one unpaired electron and 78% of the atoms' spin on three Ti, it has 7 S at 2.76 to 3.13 Å and 3 Cu at 3.29 Å, where Na had 7 S at 2.85 to 3.19 Å and 3 Cu at 3.42 Å.", "The 4f electrons of Ho are held in the core, so any band edge, level or trapping that they would bring is left out. Not every starting structure settled in the search for a distortion that traps an electron at a charge of +2, so a lower state at a charge of +1 may have been missed."]}, "run_times": {"this_property": ["Our DFT code, r²SCAN single point (24 atoms, 20 k-points): 12 s on 4 vCPUs (AMD EPYC).", "Our DFT code, HSE06 single point with band energies, 2 runs (24 atoms, 48 k-points): 2.6 min (bands at 1 k-point) and 3.3 min (bands at 5 k-points) on 32 vCPUs (AMD EPYC).", "Our DFT code, HSE06 single point (24 atoms, 48 k-points): 2.5 min on 32 vCPUs (AMD EPYC).", "Our DFT code, r²SCAN single point with band energies (24 atoms, 48 k-points, bands at 4 k-points): 13 s on 4 vCPUs (AMD EPYC).", "Our DFT code, r²SCAN DFPT permittivity and Born charges with their ground state (24 atoms, 24 k-points): 6.5 min on 16 vCPUs (AMD EPYC).", "Our DFT code, r²SCAN DFPT Γ-point phonons with their ground state (24 atoms, 24 k-points): 51 min on 16 vCPUs (AMD EPYC).", "pydefect, finite-size charge corrections, 12 runs: 3 to 5 s each on 4 vCPUs, summing to 44 s.", "Our DFT code, HSE06 single point of the perfect supercell for the step to the valence-band top (72 atoms, 1 k-point): 56 s on 16 vCPUs (Intel Xeon).", "Our DFT code, HSE06 single point with band edges for the step to the valence-band top (24 atoms, 42 k-points): 1.8 min on 16 vCPUs (Intel Xeon).", "Its runs, timed or not, include those on the perfect crystal, and the semilocal search for the defect's structures."]}}